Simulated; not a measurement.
{"formula": "YMg2Cu9", "space_group": "P6_3/mmc", "property": "dilute substitutional solute", "of": {"solute": "Al"}, "method": {"name": "r²SCAN supercell, relaxed in a fixed cell and corrected for its strain", "program": "dft", "known_error": "In pure non-magnetic metals, plain r²SCAN missed 22 measured heats of solution by 0.13 eV on average and up to 0.5, 32 changes of volume by 0.6 Å³ and up to 3.8, with transition metals' the worst, and 18 bindings with a vacancy by 0.07 eV and up to 0.2, and all three heats at saturation were 0.3 to 0.7 eV too high; no compound was checked."}, "notes": ["One atom of Al took the place of one of Cu or Mg or Y in a supercell of 96 atoms that repeats every 9.9 Å, and the atoms were relaxed in the fixed cell. Each of six unlike sites was calculated.", "An element's sites are numbered in the order in which the structure lists them."], "caution": "Some of these results are doubtful; see the notes after them.", "structure": {"cell": {"a": 4.965, "c": 16.014}, "sites": [["Y", "2c", "1/3", "2/3", 0.25], ["Mg", "4f", "1/3", "2/3", 0.0324], ["Cu", "2a", 0, 0, 0], ["Cu", "2b", 0, 0, 0.25], ["Cu", "2d", "1/3", "2/3", 0.75], ["Cu", "12k", 0.1678, 0.3356, 0.6234]], "relaxed_in": "r²SCAN", "starting_structure": "a calculated one from the Materials Project"}, "values": {"replaces": "Cu", "site": ["Cu", "12k", 0.1678, 0.3356, 0.6234], "heat_of_solution_from_its_element_eV": -0.68, "chemical_potential_of_the_replaced_atom_for_that_heat_from_its_element_eV": -0.1, "heat_of_solution_at_saturation_eV": 0.14, "change_of_volume_Å3_per_solute_atom": 3.6}, "ground_state": {"method": "r²SCAN", "program": "dft", "energy_above_hull_meV_per_atom": 0, "magnetic_order": "none"}, "notes_on_the_results": {"notes": ["Its heat of solution on Cu4 is −0.68 eV, counted from fcc Al (space group Fm-3m), so dissolving it gives off heat. That is for the growth of the host that favours the solute most, with a chemical potential, counted from the element at 0 K, of −0.10 eV for Cu, in equilibrium with solid MgCu₂ from the Materials Project and solid YMgCu₄ from the Materials Project. The heat would be −0.62 eV on Cu1, −0.47 eV on Cu3, −0.43 eV on Cu2, −0.41 eV on Mg and 0.37 eV on Y, in the growth that favours each. So those differences needn't be site preferences. The Al prefers the site of Cu4 to that of Mg by 0.53 eV where the host is grown poorest in Cu, the site of Cu4 to that of Mg by 0.17 eV where it is poorest in Mg, and the site of Cu4 to that of Mg by 0.22 eV where it is poorest in Y. At saturation the heat on Cu4 is 0.14 eV, with chemical potentials, counted from the elements at 0 K, of −0.74 eV for Al and −0.02 eV for Cu, in equilibrium with solid MgCu₂ from the Materials Project and solid YCu₄Al (structure by analogy). That heat depends on how stable solid YCu₄Al really is, for which only a predicted structure was used. The higher the heat at saturation, the less dissolves.", "With the Al on Cu4, relaxing moves the nearest atoms: 7 Cu by 0.01 Å outwards on average; 3 Mg by 0.04 Å outwards. The Al ends 0.03 Å off the site, and as nearest neighbours has 7 Cu at 2.47 to 2.50 Å and 3 Mg at 2.93 Å. By the cell's stress and the host's bulk modulus, each atom of Al would swell the crystal by 3.6 Å³, or 25% of a mean atom's volume. This state has no moments, and no run started with one on the solute.", "On Cu1 the Al would change the volume by +3.3 Å³, and has 6 Cu at 2.45 Å and 6 Mg at 2.96 Å. On Cu3 it would change the volume by +4.2 Å³, and has 9 Cu at 2.49 to 2.83 Å and 3 Y at 2.96 Å. On Cu2 it would change the volume by +4.1 Å³, and has 9 Cu at 2.51 to 2.82 Å and 3 Y at 2.95 Å. On Mg it would change the volume by −4.3 Å³, and has 12 Cu at 2.82 to 2.90 Å and 3 Mg at 3.02 Å. On Y it would change the volume by −7.6 Å³, ends 0.63 Å off the site, and has 12 Cu at 2.69 to 2.85 Å and 1 Mg at 2.93 Å.", "No site between the atoms was calculated. Each cell was relaxed again after the Al had been pushed 0.3 Å off its place, so that no symmetry could hold it. That lowered the cell's energy by 0.08 eV for the lone Al on Y, and the results above are for that form. A lower form may still have been missed. Zero-point motion and the entropy of vibrations are left out."]}, "run_times": {"this_property": ["Choice of a supercell: 1 s on 16 vCPUs (Intel Xeon).", "r²SCAN single point, 17 runs: from 32 s (24 atoms, 576 k-points) to 14 min (96 atoms, 144 k-points) on 16 vCPUs, summing to 80 min.", "r²SCAN relaxation in a fixed cell, 19 runs (96 atoms, 18 k-points): from 57 s (4 steps) to 8.2 min (5 steps) on 16 vCPUs (Intel Xeon), summing to 71 min.", "Together these used 40 vCPU-hours.", "Its runs, timed or not, include those on the perfect crystal, but not any shared ones behind its elements' energies and its competing phases."]}}